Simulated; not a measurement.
{"formula": "ZrSe3", "space_group": "P2_1/m", "property": "point defect", "of": {"defect": "Sb on Se's site", "site": ["Se", "2e", 0.6141, 0.25, 0.8326]}, "method": {"name": "DD-RSH-CAM supercell at one k-point, with the atoms held where r²SCAN+rVV10 left them after a search in PBEsol, and corrected for its size", "program": "VASP 6.6.1, with our DFT code for the band gap and the permittivities, and pydefect 0.10.1 for the correction", "known_error": "Four deep acceptors' levels were 0.4 to 1.2 eV deeper than measured."}, "notes": ["Charges from +3 to −1 were calculated, in a supercell of 48 atoms whose images lie 10.3 Å apart. There, at one mean-value k-point, away from Γ, VASP relaxed 17 defect structures with PBEsol, and then, with r²SCAN+rVV10, the best at each charge that the defect held. A relaxation stops, often at its first step in the second functional, once it is predicted to gain under 4 meV more in the first or 8 meV in the second, and that gain is counted. One that runs out of steps may have up to 50 meV left. The size correction (after Kumagai and Oba) uses a static permittivity of 6.9 to 17.4 by axis. Of three sites it is on the one that is lowest at a charge of −1, by 0.10 and 1.08 eV in PBEsol. Its other charges were started only there, and on another site its levels may differ.", "Only the nearest neighbours are listed, so longer bonds may be left out."], "caution": "Some of these results are doubtful; see the notes after them.", "structure": {"cell": {"a": 5.438, "b": 3.762, "c": 9.494, "beta": 97.56}, "sites": [["Zr", "2e", 0.2144, 0.25, 0.3435], ["Se", "2e", 0.0446, 0.25, 0.8267], ["Se", "2e", 0.6141, 0.25, 0.8326], ["Se", "2e", 0.737, 0.25, 0.4456]], "relaxed_in": "r²SCAN+rVV10", "starting_structure": "a measured one from the Crystallography Open Database"}, "values": {"host_band_gap_eV": 1.11, "stable_charges": [3, 2, 1, 0, -1], "transition_levels": [{"charges": "+3/+2", "above_valence_band_eV": 0.11, "below_conduction_band_eV": 0.99}, {"charges": "+2/+1", "above_valence_band_eV": 0.19, "below_conduction_band_eV": 0.92}, {"charges": "+1/0", "above_valence_band_eV": 0.44, "below_conduction_band_eV": 0.67}, {"charges": "0/-1", "above_valence_band_eV": 0.74, "below_conduction_band_eV": 0.37}]}, "ground_state": {"method": "r²SCAN+rVV10", "program": "our DFT code", "energy_above_hull_meV_per_atom": 0, "magnetic_order": "none"}, "notes_on_the_results": {"notes": ["VASP then ran DD-RSH-CAM on five of the defect's structures and on the perfect cell, with the atoms held. Those are the states that were stable in r²SCAN or might become so, and the hybrid hasn't tested any other charge. The valence-band top is the perfect cell's highest level, moved by r²SCAN's step from its k-point to the true top, and the gap of 1.1 eV is DD-RSH-CAM's by our DFT code. DD-RSH-CAM's share of exact exchange falls from 100% at short range to 11% at long range, which is the inverse of the crystal's electronic permittivity, and is half way between at 0.4 Å. Where a band edge is made of d levels whose shell isn't full, DD-RSH-CAM's gap can be far too wide: by 1 to 3 eV in the monoxides from MnO to NiO (Liu et al., 2020, J. Phys.: Condens. Matter 32, 015502). In our tests it is 0.7 eV too wide in TiO₂, whose shell is empty, and in LiCoO₂, whose cobalt has no moment, it is 6.5 eV where HSE06 gives 4.2.", "As the Fermi level rises through the gap, the defect's charge goes from +3 to +2, then +1, then 0, then −1. (+3/+2) lies 0.11 eV above the valence-band top and 0.99 eV below the conduction-band bottom. (+2/+1) lies 0.19 eV above the valence-band top and 0.92 eV below the conduction-band bottom. (+1/0) lies 0.44 eV above the valence-band top and 0.67 eV below the conduction-band bottom. (0/−1) lies 0.74 eV above the valence-band top and 0.37 eV below the conduction-band bottom.", "Counting from the valence-band top, the study from r²SCAN+rVV10's energies, in HSE06's gap of 1.0 eV, has (+3/+2) at 0.02 eV; (+2/+1) at 0.14 eV; (+1/0) at 0.29 eV; (0/−1) at 0.72 eV. That puts (+3/+2) 1.01 eV, (+2/+1) 0.90 eV, (+1/0) 0.75 eV and (0/−1) 0.32 eV below HSE06's conduction-band bottom.", "At a charge of −1, it has 2 Se at 2.65 to 2.94 Å and 2 Zr at 2.93 to 2.96 Å, where Se had 2 Se at 2.35 to 3.09 Å and 2 Zr at 2.76 Å, and lies 0.3 Å off the site. At a charge of 0, with one unpaired electron and 45% of the atoms' spin on one Sb, it has 2 Se at 2.62 to 2.97 Å and 2 Zr at 3.09 to 3.12 Å, where Se had 2 Se at 2.35 to 3.09 Å and 2 Zr at 2.76 Å, and lies 0.4 Å off the site. At a charge of +1, it has 3 Se at 2.61 to 3.02 Å, where Se had 2 Se at 2.35 to 3.09 Å and 2 Zr at 2.76 Å, and lies 0.6 Å off the site. At a charge of +2, with one unpaired electron and 44% of the atoms' spin on one Sb, it has 4 Se at 2.59 to 3.14 Å, where Se had 2 Se at 2.35 to 3.09 Å and 2 Zr at 2.76 Å, and lies 0.9 Å off the site. At a charge of +3, it has 3 Se at 2.53 to 2.85 Å, where Se had 1 Se at 2.35 Å and 2 Zr at 2.76 Å, and lies 1.4 Å off the site.", "That near the valence-band top, and at so high a charge, (+3/+2) and (+2/+1) may not lie in the gap at all, given the error of the correction for the cell's size.", "The charge +2 is stable by only 0.04 eV, which is within this method's error, so it may not be stable at all.", "The remaining notes are on the crystal's structure and ground state.", "At its size, the gap in r²SCAN+rVV10 is typically 20 to 40% too narrow, by our tests, and can be under half the real one."]}, "run_times": {"this_property": ["Our DFT code, r²SCAN DFPT permittivity and Born charges with their ground state (8 atoms, 120 k-points, 480-point k-mesh for the density and further k-points of its own for the field's response): 1.9 min on 16 vCPUs (AMD EPYC).", "Our DFT code, RPA@r²SCAN dielectric matrix at one q-point with its ground state (8 atoms, 4 k-points, 803 empty bands, 150 eV screening cutoff): 14 s on 16 vCPUs (AMD EPYC).", "Our DFT code, DD-RSH-CAM single point (8 atoms, 80 k-points): 60 s on 16 vCPUs (AMD EPYC).", "Our DFT code, DD-RSH-CAM's screened stand-in single point with band energies (8 atoms, 80 k-points, bands at 4 k-points): 1.8 min on 16 vCPUs (AMD EPYC).", "Our DFT code, r²SCAN single point, 2 runs (8 atoms): 15 s (48 k-points) and 20 s (210 k-points) on 4 vCPUs (Intel Xeon).", "Our DFT code, r²SCAN single point with band energies (8 atoms, 120 k-points, bands at 191 k-points): 21 s on 16 vCPUs (Intel Xeon).", "Our DFT code, r²SCAN single point with band energies, 4 runs (8 atoms, 120 k-points): from 7 s (bands at 4 k-points) to 17 s (bands at 29 k-points) on 4 vCPUs, summing to 49 s.", "Our DFT code, HSE06 single point with band energies (8 atoms, 80 k-points, bands at 4 k-points): 56 s on 16 vCPUs (AMD EPYC).", "Our DFT code, r²SCAN DFPT Γ-point phonons, permittivity and Born charges with their ground state (8 atoms, 120 k-points, 480-point k-mesh for the density and further k-points of its own for the field's response): 7.6 min on 16 vCPUs (Intel Xeon).", "pydefect, finite-size charge corrections, 22 runs: 2 to 3 s each on 4 vCPUs, summing to 59 s.", "Its runs, timed or not, include those on the perfect crystal, and the semilocal search for the defect's structures."]}}